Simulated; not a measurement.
{"material": "Bi(0001) on N-ended MoN(11−20) (δ-MoN structure)", "family": "metal films on conducting carbides and nitrides", "design": {"metal": "Bi(0001)", "substrate": "MoN(11-20):N"}, "interface": "Bi(0001) on N-ended MoN(11−20) (δ-MoN structure)", "metal_structure": "α-arsenic", "model": "A clean film on a clean face, at 0 K. It is strained to a common cell with at least six of its atoms to a layer, and never to a smaller one or a multiple of that, even where the two lattices match, so it usually meets the face at many different sites. The work of adhesion is the work to part them, or twice the metal's surface energy if that is less. The contact angle follows from it by the Young–Dupré equation.", "method": "r²SCAN+rVV10 with PAW at 450 eV, in the DFT code. The learned potential PET-MAD searched for the face's reconstruction and the film's placing, and DFT relaxed the lowest that it found, with the ceramic's lower half held and the film's outer layers rigid. There is no dipole correction. The metal's surface energy is for the film's own strain, by r²SCAN+rVV10, with its own PAW datasets and a smooth cutoff centred on 330 eV. The crystal was strained in the plane as the film is, and its planes' spacing was relaxed. A slab of eight such planes, with one cell in the plane and so no room to reconstruct, was relaxed along its normal, and counted from that crystal. Left free, its planes had moved sideways by under 0.5 Å. With no strain that method gives 0.31 J/m², against 0.31 at 450 eV in the DFT code. Each material's crystal, the ceramic's surface energy and an insulator's band edges were calculated once beforehand, and aren't among this design's timed runs. The crystals and edges are from the DFT code, and a surface energy whose method isn't given above is from the DFT code.", "check_against_measurements": {"summary": "The work of adhesion was compared with published wetting, mostly read at second hand (Samsonov 1980, Xiao 1996, Nicholas 1998, Frage 2002, and others). Nearly all is of liquid drops, whose works were divided by 0.78, the median ratio of the liquids' measured tensions to the calculated surface energies. Only six pairs on these crystals were scored, too few for a verdict. Changes between Ag, Cu, Co and Ni on TiN were 0.89 J/m² off, against 1.68 for predicting none. The one change of substrate was 2.7 J/m² off, against a single doubtful angle for Co on ZrN, so the least change is supported only for a change of metal. On TiN and TiC, Ag, Cu, Co and Sn came out 0.5 to 1.2 J/m² too high. Pairs that reacted in the laboratory or were disputed were left out, though some are allowed here, such as Co on TiC. The angle was not scored, and the height is unchecked. Those six are all on the rock salt structure. Two that were found later, Cu on Mo₂C and Ag on Ti₂SnC, were missed by 0.1 and 0.2 J/m². The second was calculated to wet fully, so its value is just twice silver's surface energy. The other structures are unchecked, as are films of Sb, Bi and compounds.", "properties": {"work of adhesion": {"bar": "missed, with an error in a change of 1.30 J/m² where at most 0.45 was allowed, on 4 independent changes where 8 were needed", "least_change_taken_as_resolved": "1.5 J/m²"}}}, "warnings": ["This face's ending names its highest atoms, or an ionic crystal's highest cation, which needn't make up its whole outer plane.", "There is no spin–orbit coupling, which weakens the bonds of metallic bismuth, and lowers the conduction edge of a compound of lead or bismuth."], "caution": "Some of these results are doubtful; see the notes after them.", "work_of_adhesion_J_per_m2": 0.47, "work_to_part_J_per_m2": 0.47, "work_to_part_before_sides_relax_J_per_m2": 0.5, "work_to_part_by_PET_MAD_J_per_m2": 0.26, "given_back_as_sides_relax_J_per_m2": {"film": 0.02, "ceramic": 0.01}, "contact_angle_degrees": 0, "metal_surface_energy_J_per_m2": 0.23, "ceramic_surface_energy_mean_of_both_faces_J_per_m2": 2.89, "first_layer_above_highest_ceramic_atom_angstrom": 2.26, "first_layer_to_nearest_ceramic_atom": {"Bi–Mo": {"least_angstrom": 3.58, "mean_angstrom": 3.9, "film_atoms": 7, "film_atoms_near_the_least": 3, "near_means_within_angstrom": 0.35}, "Bi–N": {"least_angstrom": 2.74, "mean_angstrom": 3.16, "film_atoms": 7, "film_atoms_near_the_least": 3, "near_means_within_angstrom": 0.35}}, "in_the_top_angstrom_of_a_cell_of_the_bare_face": "2 N", "area_angstrom2": 111.6, "film_principal_strains": [-0.0429, -0.0586], "angle_as_laid_between_film_shortest_in_plane_bond_and_face_shortest_repeat_degrees": 19.4, "k_mesh": [3, 3, 1], "crystals": ["MoN is indexed in P63mc, with a = 5.723 Å, c = 5.630 Å, as DFT relaxed it. It started from the Crystallography Open Database's entry 1532798, which PET-MAD relaxed first.", "Bi is indexed in R-3m, with a = 4.521 Å, c = 12.034 Å, as DFT relaxed it. It started from the Crystallography Open Database's entry 9009658, which PET-MAD relaxed first."], "structure_relaxed_by_PET_MAD": {"cell_angstrom": [[0.0, 11.26, 0.0], [-9.913, 5.63, 0.0], [0.0, 0.0, 31.95]], "elements": ["Mo", "Mo", "Mo", "Mo", "N", "N", "N", "N", "N", "N", "N", "N", "Mo", "Mo", "Mo", "Mo", "Mo", "Mo", "N", "N", "N", "N", "N", "N", "Mo", "Mo", "Mo", "Mo", "N", "N", "Mo", "Mo", "Mo", "Mo", "Mo", "Mo", "N", "N", "N", "N", "N", "N", "N", "N", "Mo", "Mo", "Mo", "Mo", "N", "N", "N", "N", "N", "N", "Mo", "Mo", "Mo", "Mo", "Mo", "Mo", "Mo", "Mo", "N", "N", "Mo", "Mo", "Mo", "Mo", "N", "N", "N", "N", "N", "N", "N", "N", "Mo", "Mo", "Mo", "Mo", "N", "N", "N", "N", "Mo", "Mo", "N", "N", "Mo", "Mo", "Mo", "Mo", "Mo", "Mo", "N", "N", "Bi", "Bi", "Bi", "Bi", "Bi", "Bi", "Bi", "Bi", "Bi", "Bi", "Bi", "Bi", "Bi", "Bi", "Bi", "Bi", "Bi", "Bi", "Bi", "Bi", "Bi", "Bi", "Bi", "Bi", "Bi", "Bi", "Bi", "Bi", "Bi", "Bi", "Bi", "Bi", "Bi", "Bi", "Bi", "Bi", "Bi", "Bi", "Bi", "Bi", "Bi", "Bi"], "positions_angstrom": [[-7.48, 14.038, 12.478], [-7.461, 8.421, 12.507], [-2.45, 11.212, 12.483], [-2.428, 5.586, 12.484], [-3.959, 4.27, 12.505], [-3.961, 9.88, 12.505], [-5.949, 12.718, 12.501], [-5.951, 7.075, 12.504], [-2.374, 1.35, 13.701], [-2.299, 7.004, 13.693], [-7.633, 15.456, 13.692], [-7.533, 9.841, 13.721], [-7.408, 11.266, 12.476], [-7.428, 5.638, 12.461], [-2.5, 2.806, 12.479], [-2.486, 8.438, 12.456], [-4.842, 2.834, 11.223], [-4.85, 8.459, 11.224], [-6.629, 4.142, 11.143], [-6.63, 9.769, 11.145], [-3.287, 12.584, 11.14], [-3.286, 6.952, 11.143], [-8.976, 12.654, 12.4], [-8.976, 7.033, 12.41], [-9.906, 11.27, 11.192], [-9.91, 5.647, 11.189], [-0.004, 2.828, 11.209], [-0.003, 8.453, 11.186], [-0.93, 4.206, 12.419], [-0.938, 9.838, 12.382], [-5.066, 11.277, 11.215], [-5.071, 5.647, 11.222], [-2.566, 2.821, 9.735], [-2.566, 8.447, 9.724], [-7.344, 11.262, 9.725], [-7.344, 5.633, 9.726], [-9.144, 15.516, 9.767], [-9.145, 9.881, 9.771], [-0.767, 1.444, 9.771], [-0.767, 7.068, 9.766], [-5.79, 12.712, 9.74], [-5.79, 7.08, 9.74], [-4.122, 4.269, 9.742], [-4.123, 9.896, 9.741], [-2.41, 11.269, 9.601], [-2.41, 5.639, 9.601], [-7.503, 14.084, 9.601], [-7.503, 8.454, 9.601], [-1.652, 4.091, 8.288], [-1.652, 9.72, 8.288], [-8.261, 12.536, 8.288], [-8.261, 6.906, 8.288], [-3.305, 12.714, 8.288], [-3.305, 7.084, 8.288], [-9.777, 14.084, 8.288], [-9.777, 8.454, 8.288], [-4.957, 5.61, 8.288], [-4.957, 11.239, 8.288], [-4.957, 14.054, 8.288], [-4.957, 8.424, 8.288], [-0.136, 11.269, 8.288], [-0.136, 5.639, 8.288], [-6.608, 4.269, 8.288], [-6.608, 9.899, 8.288], [-7.465, 14.074, 6.882], [-7.465, 8.444, 6.882], [-2.449, 11.259, 6.88], [-2.449, 5.629, 6.88], [-4.073, 4.258, 6.889], [-4.073, 9.887, 6.889], [-5.841, 12.702, 6.888], [-5.841, 7.072, 6.888], [-0.862, 1.497, 6.86], [-0.862, 7.127, 6.86], [-9.052, 15.571, 6.861], [-9.052, 9.941, 6.861], [-7.399, 11.273, 6.649], [-7.399, 5.643, 6.649], [-2.515, 2.829, 6.65], [-2.515, 8.459, 6.65], [-6.488, 4.157, 5.532], [-6.488, 9.786, 5.532], [-8.37, 12.6, 5.5], [-8.37, 6.97, 5.5], [-4.842, 2.771, 5.676], [-4.842, 8.401, 5.676], [-3.426, 12.601, 5.532], [-3.426, 6.971, 5.532], [-0.164, 5.536, 5.665], [-0.164, 11.166, 5.665], [-9.75, 8.351, 5.664], [-9.75, 13.98, 5.664], [-5.072, 11.216, 5.676], [-5.072, 5.586, 5.676], [-1.544, 4.157, 5.5], [-1.544, 9.787, 5.5], [-10.806, 15.93, 15.961], [-12.301, 20.028, 16.1], [-16.332, 20.78, 16.092], [-13.697, 23.908, 16.107], [-17.851, 24.71, 16.003], [-15.05, 27.954, 16.014], [-9.394, 23.187, 15.925], [-18.368, 22.284, 17.731], [-9.823, 20.761, 17.657], [-14.071, 21.585, 18.012], [-11.279, 24.77, 17.686], [-15.588, 25.591, 17.792], [-12.684, 17.513, 17.709], [-16.962, 29.556, 17.699], [-8.994, 14.251, 20.826], [-10.41, 18.272, 20.826], [-14.658, 19.076, 20.826], [-11.826, 22.293, 20.826], [-16.074, 23.098, 20.826], [-13.242, 26.315, 20.826], [-17.491, 27.119, 20.826], [-10.882, 15.859, 22.439], [-12.298, 19.881, 22.439], [-16.547, 20.685, 22.439], [-13.714, 23.902, 22.439], [-17.963, 24.706, 22.439], [-15.13, 27.923, 22.439], [-9.466, 23.098, 22.439], [-18.435, 22.293, 24.838], [-9.938, 20.685, 24.838], [-14.186, 21.489, 24.838], [-11.354, 24.706, 24.838], [-15.602, 25.51, 24.838], [-12.77, 17.468, 24.838], [-17.019, 29.532, 24.838], [-8.994, 14.251, 26.45], [-10.41, 18.272, 26.45], [-14.658, 19.076, 26.45], [-11.826, 22.293, 26.45], [-16.074, 23.098, 26.45], [-13.242, 26.315, 26.45], [-17.491, 27.119, 26.45]]}, "structure_relaxed_by_DFT": {"cell_angstrom": [[0.0, 11.26, 0.0], [-9.913, 5.63, 0.0], [0.0, 0.0, 31.95]], "elements": ["Mo", "Mo", "Mo", "Mo", "N", "N", "N", "N", "N", "N", "N", "N", "Mo", "Mo", "Mo", "Mo", "Mo", "Mo", "N", "N", "N", "N", "N", "N", "Mo", "Mo", "Mo", "Mo", "N", "N", "Mo", "Mo", "Mo", "Mo", "Mo", "Mo", "N", "N", "N", "N", "N", "N", "N", "N", "Mo", "Mo", "Mo", "Mo", "N", "N", "N", "N", "N", "N", "Mo", "Mo", "Mo", "Mo", "Mo", "Mo", "Mo", "Mo", "N", "N", "Mo", "Mo", "Mo", "Mo", "N", "N", "N", "N", "N", "N", "N", "N", "Mo", "Mo", "Mo", "Mo", "N", "N", "N", "N", "Mo", "Mo", "N", "N", "Mo", "Mo", "Mo", "Mo", "Mo", "Mo", "N", "N", "Bi", "Bi", "Bi", "Bi", "Bi", "Bi", "Bi", "Bi", "Bi", "Bi", "Bi", "Bi", "Bi", "Bi", "Bi", "Bi", "Bi", "Bi", "Bi", "Bi", "Bi", "Bi", "Bi", "Bi", "Bi", "Bi", "Bi", "Bi", "Bi", "Bi", "Bi", "Bi", "Bi", "Bi", "Bi", "Bi", "Bi", "Bi", "Bi", "Bi", "Bi", "Bi"], "positions_angstrom": [[-7.491, 14.043, 12.466], [-7.48, 8.421, 12.503], [-2.443, 11.22, 12.474], [-2.433, 5.588, 12.47], [-3.95, 4.286, 12.523], [-3.95, 9.902, 12.529], [-5.972, 12.743, 12.521], [-5.973, 7.104, 12.517], [-2.341, 1.328, 13.725], [-2.308, 6.982, 13.714], [-7.623, 15.439, 13.711], [-7.549, 9.84, 13.742], [-7.392, 11.252, 12.499], [-7.409, 5.624, 12.491], [-2.519, 2.792, 12.518], [-2.51, 8.424, 12.495], [-4.799, 2.881, 11.218], [-4.801, 8.508, 11.216], [-6.639, 4.126, 11.15], [-6.639, 9.75, 11.156], [-3.276, 12.568, 11.152], [-3.277, 6.934, 11.15], [-8.926, 12.658, 12.435], [-8.931, 7.031, 12.436], [-9.863, 11.269, 11.189], [-9.87, 5.645, 11.188], [-0.047, 2.832, 11.195], [-0.052, 8.457, 11.175], [-0.995, 4.202, 12.449], [-0.993, 9.834, 12.426], [-5.111, 11.323, 11.213], [-5.116, 5.696, 11.214], [-2.595, 2.82, 9.776], [-2.595, 8.448, 9.767], [-7.325, 11.262, 9.769], [-7.322, 5.633, 9.764], [-9.145, 15.522, 9.765], [-9.147, 9.887, 9.768], [-0.768, 1.447, 9.769], [-0.77, 7.069, 9.766], [-5.776, 12.718, 9.748], [-5.777, 7.089, 9.748], [-4.14, 4.275, 9.748], [-4.139, 9.905, 9.749], [-2.41, 11.269, 9.601], [-2.41, 5.639, 9.601], [-7.503, 14.084, 9.601], [-7.503, 8.454, 9.601], [-1.652, 4.091, 8.288], [-1.652, 9.72, 8.288], [-8.261, 12.536, 8.288], [-8.261, 6.906, 8.288], [-3.305, 12.714, 8.288], [-3.305, 7.084, 8.288], [-9.777, 14.084, 8.288], [-9.777, 8.454, 8.288], [-4.957, 5.61, 8.288], [-4.957, 11.239, 8.288], [-4.957, 14.054, 8.288], [-4.957, 8.424, 8.288], [-0.136, 11.269, 8.288], [-0.136, 5.639, 8.288], [-6.608, 4.269, 8.288], [-6.608, 9.899, 8.288], [-7.465, 14.074, 6.882], [-7.465, 8.444, 6.882], [-2.449, 11.259, 6.88], [-2.449, 5.629, 6.88], [-4.073, 4.258, 6.889], [-4.073, 9.887, 6.889], [-5.841, 12.702, 6.888], [-5.841, 7.072, 6.888], [-0.862, 1.497, 6.86], [-0.862, 7.127, 6.86], [-9.052, 15.571, 6.861], [-9.052, 9.941, 6.861], [-7.399, 11.273, 6.649], [-7.399, 5.643, 6.649], [-2.515, 2.829, 6.65], [-2.515, 8.459, 6.65], [-6.488, 4.157, 5.532], [-6.488, 9.786, 5.532], [-8.37, 12.6, 5.5], [-8.37, 6.97, 5.5], [-4.842, 2.771, 5.676], [-4.842, 8.401, 5.676], [-3.426, 12.601, 5.532], [-3.426, 6.971, 5.532], [-0.164, 5.536, 5.665], [-0.164, 11.166, 5.665], [-9.75, 8.351, 5.664], [-9.75, 13.98, 5.664], [-5.072, 11.216, 5.676], [-5.072, 5.586, 5.676], [-1.544, 4.157, 5.5], [-1.544, 9.787, 5.5], [-10.795, 15.896, 15.952], [-12.365, 19.995, 16.111], [-16.364, 20.808, 16.174], [-13.734, 23.851, 16.172], [-17.916, 24.646, 15.982], [-15.063, 27.909, 15.812], [-9.481, 23.151, 15.821], [-18.429, 22.29, 17.794], [-9.862, 20.749, 17.611], [-14.097, 21.524, 18.073], [-11.275, 24.731, 17.675], [-15.634, 25.623, 17.709], [-12.77, 17.439, 17.639], [-16.992, 29.46, 17.555], [-8.966, 14.259, 20.528], [-10.382, 18.28, 20.528], [-14.631, 19.084, 20.528], [-11.798, 22.301, 20.528], [-16.047, 23.106, 20.528], [-13.214, 26.323, 20.528], [-17.463, 27.127, 20.528], [-10.854, 15.867, 22.141], [-12.27, 19.889, 22.141], [-16.519, 20.693, 22.141], [-13.687, 23.91, 22.141], [-17.935, 24.714, 22.141], [-15.103, 27.931, 22.141], [-9.438, 23.106, 22.141], [-18.407, 22.301, 24.54], [-9.91, 20.693, 24.54], [-14.159, 21.497, 24.54], [-11.326, 24.714, 24.54], [-15.575, 25.518, 24.54], [-12.742, 17.476, 24.54], [-16.991, 29.54, 24.54], [-8.966, 14.259, 26.152], [-10.382, 18.28, 26.152], [-14.631, 19.084, 26.152], [-11.798, 22.301, 26.152], [-16.047, 23.106, 26.152], [-13.214, 26.323, 26.152], [-17.463, 27.127, 26.152]]}, "notes_on_the_results": {"warnings": ["To fit the cell, the film's area is reduced by over 5%. The metal's surface energy is that strained film's. The comparison with measurements used unstrained ones, so it doesn't test this one.", "The work to part, the contact angle and any cap on the work of adhesion are the strained film's too. A thick film or a drop would shed the strain, and its values would need a less strained cell."]}, "run_times": ["search of a film's placings with PET-MAD (138 atoms): 99 s on 16 vCPUs (AMD EPYC).", "r²SCAN+rVV10 relaxation of a slab, 5 runs (42 to 138 atoms): 80 to 1,061 s each on 16 vCPUs (AMD EPYC).", "r²SCAN+rVV10 relaxation of a metal's crystal and slab, 4 runs (2 to 8 atoms): 14 to 69 s each on 16 vCPUs (AMD EPYC, Intel Xeon)."]}